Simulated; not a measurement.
{"material": "amorphous Zr₂Al₂O₇", "defect": "interstitial B", "method": "These results are calculated by density functional theory, in the hybrid HSE06 unless a key names another functional. The film is modelled by 6 periodic cells, with no surface, which were chosen from 8 for a low energy and a wide gap. First the learned potential PET-MAD-S 1.6 quenched them from the melt at about 60 K/ps, with springs to keep hot anions from pairing. r²SCAN then aged each by keeping whichever of over 100 local disturbances lowered it, and r²SCAN+rVV10 relaxed it to zero stress. Plain r²SCAN then relaxed its atoms once more. Each site is a random hollow of a cell. The film only relaxes about the defect, and isn't melted or annealed with it, so an impurity that was there during growth may be bonded otherwise. The search can move the defect by a bond or more, and to another place at each charge. Our plane-wave PAW DFT code relaxed each charge at fixed volume and spin, first in r²SCAN (500 eV) from distorted starts and from the neighbouring charges' structures, and then in HSE06 (450 eV) from the best of those, at Γ. Spin–orbit coupling and zero-point motion are left out. Charged cells have Kumagai and Oba's correction, and vertical levels that of Gake et al., both in our own code, with the film's dielectric constants from perturbation theory in r²SCAN, at Γ in one to three of its cells.", "known_error": "In our tests, mostly on vacancies, H and main-group guests in oxides and nitrides, a site's thermodynamic level in HSE06 moved by 0.05 eV in VASP at the same structures (root mean square), by 0.2 in a cell four times as large, and by 0.2 with 60% more starts, which moved a mean of six sites by 0.1. Most hardly moved, and a few by 1 eV or more. Those starts moved HSE06's vertical levels by 0.4 eV, and formation energies in both HSE06 and r²SCAN by 0.2, apart from two sites in Si₃N₄. Where we compared them, HSE06's gaps of such cells lay from about 1.5 eV under measured ones (SiO₂ and AlN) to about 1 over (Nb₂O₅), so whether a level near an edge is in a real film's gap isn't settled.", "check_against_measurements": "In HSE06, eleven vertical levels in amorphous oxides were 0.9 eV from measured absorption, photoemission and detrapping energies (root mean square), which misses our bar of 0.6, though an absorption also has the attraction that these leave out. The error in a change was 1.2 eV, against 2.1 for predicting none. HSE06's thermodynamic levels in two silicate glasses failed against redox potentials in melts: under 80% of pairs were in order, and changes were worse than predicting none. A melt compensates each charge and these cells don't, and the errors follow the defect's charge, by about 1 eV for each unit.", "definitions": "A level is the Fermi level at which two relaxed charges are equal in energy, whatever barrier lies between them. A vertical level keeps the atoms of its first charge, and has no attraction between electron and hole. Each method's edges are its own highest filled and lowest empty levels of the same cell with nothing added. They can be tail states, and they and the film's own traps can lie on the miscoordinated atoms that a fast quench leaves. U is the level at which a charge gains an electron less that at which it loses one. It is given only at sites where every carrier is on or beside the defect, and the spin on the B changes in both steps with no bond between anions made or broken, so its mean needn't be the difference of the mean levels. A carrier counts as spread if under about half of it lies in a sphere of 15 atoms' volume. So small a cell can't hold a shallow, hydrogen-like state. A state with no unpaired electron is spin-restricted. Each method has its own state of each charge, which is the lowest that it found, except that one with a spread carrier has to be 0.7 eV lower to count, and one with a carrier trapped elsewhere 0.5 eV. Charges that weren't tried can be lower, as the film itself can trap further carriers. A bond is any contact within 0.45 Å of the covalent radii's sum that no third atom bridges at over 80°. Formation energies have the Fermi level at the method's own valence edge, and exchange atoms with α-rhombohedral B. They leave out what the glass itself gained, where undoing the defect shows a gain. If the B held all the change, its formal valence would be the charge. An atom's spin or share is that in its Voronoi cell.", "charges_tried": ["+3", "+2", "+1"], "site": "6 of 6", "place_angstrom": [3.46, 6.18, 9.87], "the_host_cells_atoms_by_number_of_bonds_in_r2scan": {"Al": {"4": 12, "5": 7, "6": 1}, "O": {"2": 2, "3": 62, "4": 5, "5": 1}, "Zr": {"5": 2, "6": 11, "7": 6, "8": 1}}, "structure_before_relaxing_made_from_the_r2scan_host": {"lattice_angstrom": [[11.048, -0.117, -0.36], [-0.117, 11.041, 0.111], [-0.36, 0.111, 11.042]], "positions_angstrom": {"Al1": [9.02, 8.22, 4.74], "Al2": [2.65, 10.62, 2.35], "Al3": [5.67, 11.03, 6.75], "Al4": [3.94, 6.44, 6.28], "Al5": [9.62, 8.71, 8.34], "Al6": [8.91, 4.61, 0.63], "Al7": [7.13, 10.67, 3.68], "Al8": [0.46, 10.47, 6.82], "Al9": [2.37, 8.99, 0.42], "Al10": [9.7, 0.18, 9.19], "Al11": [9.42, 9.19, 0.56], "Al12": [5.94, 4.72, 7.82], "Al13": [8.61, 5.56, 3.72], "Al14": [2.95, 0.6, 6.79], "Al15": [5.96, 3.73, -0.02], "Al16": [3.17, 3.67, 6.39], "Al17": [4.29, 1.49, 4.34], "Al18": [1.43, 1.29, 10.84], "Al19": [8.94, 4.15, 6.28], "Al20": [6.25, 3.6, 3.49], "O21": [9.26, 1.82, 7.86], "O22": [4.35, 4.64, -0.03], "O23": [7.74, 8.59, 0.64], "O24": [0.22, 1.42, 3.34], "O25": [2.82, 5.28, 5.41], "O26": [0.23, 1.05, 9.61], "O27": [1.49, 5.88, 9.6], "O28": [1.78, 10.68, 0.77], "O29": [10.72, 8.59, 4.51], "O30": [8.55, 9.6, 3.78], "O31": [1.68, 7.55, 1.0], "O32": [3.62, 2.22, 7.44], "O33": [5.72, 3.59, 1.79], "O34": [7.41, 3.96, 7.15], "O35": [0.45, 3.9, 3.93], "O36": [10.13, 4.37, 7.55], "O37": [9.65, 5.37, 5.15], "O38": [1.59, 2.4, 1.07], "O39": [5.91, 9.32, 3.54], "O40": [2.02, 10.0, 6.14], "O41": [4.87, 10.57, 10.47], "O42": [3.09, 2.7, 4.82], "O43": [5.23, 8.0, 10.44], "O44": [5.68, 3.58, 9.15], "O45": [5.26, 7.21, 1.98], "O46": [4.41, 4.82, 7.06], "O47": [6.75, -0.06, 1.81], "O48": [1.39, 3.78, 6.79], "O49": [5.86, 2.08, 4.12], "O50": [8.96, 2.95, 1.48], "O51": [6.36, 1.15, 7.88], "O52": [6.65, 2.02, -0.24], "O53": [7.15, 5.06, 0.29], "O54": [8.7, 8.13, 6.46], "O55": [7.9, 3.97, 3.88], "O56": [1.0, 6.65, 3.8], "O57": [8.74, 3.92, 9.99], "O58": [5.43, 5.19, 3.74], "O59": [5.74, 6.82, 6.0], "O60": [4.36, 0.34, 5.65], "O61": [9.51, 10.76, 1.37], "O62": [3.49, 7.51, 7.73], "O63": [1.48, 9.86, 3.4], "O64": [1.16, 7.09, 6.46], "O65": [2.97, 2.02, 10.27], "O66": [9.52, 2.61, 5.52], "O67": [2.39, 8.85, 9.79], "O68": [6.97, 10.97, 5.52], "O69": [7.81, 7.06, 4.05], "O70": [10.34, 8.38, 1.8], "O71": [2.74, 4.47, 2.14], "O72": [0.64, 3.54, 9.71], "O73": [1.23, 1.02, 7.15], "O74": [7.97, 8.18, 8.98], "O75": [3.69, 7.66, 4.8], "O76": [0.21, 9.27, 8.04], "O77": [6.46, 6.23, 8.55], "O78": [0.48, 5.0, 0.7], "O79": [8.52, 1.05, 3.35], "O80": [5.72, 9.39, 7.47], "O81": [10.39, -0.08, 5.23], "O82": [10.4, 7.07, 8.55], "O83": [3.71, 9.41, 1.6], "O84": [3.69, 10.89, 8.27], "O85": [8.41, 0.96, 10.11], "O86": [9.07, 6.34, 10.84], "O87": [3.33, 1.05, 2.92], "O88": [9.8, 9.58, 10.03], "O89": [9.45, 5.4, 2.22], "O90": [9.04, 10.43, 7.76], "Zr91": [1.86, 2.72, 3.06], "Zr92": [5.63, 7.43, 3.99], "Zr93": [5.73, 9.27, 1.1], "Zr94": [1.75, 8.39, 4.85], "Zr95": [8.14, 1.14, 1.0], "Zr96": [4.26, 9.05, 9.01], "Zr97": [6.95, 7.81, 7.28], "Zr98": [9.71, 2.69, 3.41], "Zr99": [2.29, 4.18, 0.01], "Zr100": [0.23, 2.64, 8.04], "Zr101": [0.19, 6.7, 1.95], "Zr102": [4.57, 1.44, 9.24], "Zr103": [10.38, 5.26, 9.42], "Zr104": [4.54, 5.3, 1.92], "Zr105": [7.62, 2.53, 8.98], "Zr106": [0.82, 5.32, 5.46], "Zr107": [10.43, 10.3, 3.2], "Zr108": [8.82, 0.69, 6.12], "Zr109": [1.4, 7.54, 8.45], "Zr110": [7.1, 7.05, 10.41], "B111": [3.46, 6.18, 9.87]}}, "gap_in_hse06_ev": 5.43, "gap_in_r2scan_ev": 4.22, "levels": [{"charges": "+3/+2", "above_valence_edge_in_hse06_ev": 4.13, "below_conduction_edge_in_hse06_ev": 1.3, "above_valence_edge_in_r2scan_ev": 3.25, "notes_on_hse06": ["Here a carrier lies mainly on the film's atoms beyond the defect's first neighbours at charge +2, in a trap that the film has anyway or that the defect made."]}, {"charges": "+2/+1", "above_valence_edge_in_hse06_ev": 4.82, "below_conduction_edge_in_hse06_ev": 0.61, "above_valence_edge_in_r2scan_ev": 3.5, "notes_on_hse06": ["Here a carrier lies mainly on the film's atoms beyond the defect's first neighbours at charge +2, in a trap that the film has anyway or that the defect made."]}], "vertical_levels": [{"from_charge": "+1", "to_charge": "+2", "above_valence_edge_in_hse06_ev": 1.21, "below_conduction_edge_in_hse06_ev": 4.22}], "states_in_hse06": [{"charge": "+3", "unpaired_electrons": 0, "lowest_of_the_charges_tried_at_fermi_levels": "below 4.13 eV", "formation_energy_in_r2scan_ev": -7.78, "correction_included_in_hse06_ev": 1.05, "bonds_of_the_added_B": "O at 1.38, O at 1.38, O at 1.41 Å", "unpaired_electrons_tried_in_either_method": [0], "starts": {"HSE06": 1, "r²SCAN": 9}, "largest_force_ev_per_angstrom": 0.018, "relaxed_positions_of_atoms_that_moved_over_0.15_angstrom": {"Al4": [4.28, 5.85, 5.29], "Al5": [9.43, 8.72, 8.22], "Al6": [9.17, 4.56, 0.49], "Al7": [7.13, 10.83, 3.68], "Al8": [0.67, 10.49, 6.8], "Al9": [2.08, 8.77, 0.68], "Al10": [9.73, 0.16, 9.04], "Al11": [9.83, 9.04, 0.45], "Al13": [8.6, 5.63, 3.48], "Al14": [3.15, 0.96, 6.94], "Al15": [6.27, 3.78, 0.03], "Al18": [1.41, 1.1, 10.94], "Al20": [5.97, 3.82, 3.13], "O22": [3.81, 5.38, -0.37], "O23": [8.25, 8.32, 0.76], "O25": [2.7, 5.08, 5.28], "O27": [1.52, 6.18, 9.47], "O28": [1.69, 10.58, 0.95], "O29": [10.66, 8.54, 4.36], "O30": [8.54, 9.82, 4.15], "O31": [2.48, 7.06, 1.35], "O32": [3.68, 2.46, 7.68], "O33": [5.28, 4.04, 1.45], "O36": [10.25, 4.39, 7.32], "O37": [9.5, 5.16, 4.95], "O38": [1.48, 2.24, 1.16], "O39": [5.86, 9.53, 3.53], "O40": [2.01, 9.38, 6.52], "O41": [4.7, 10.75, 10.64], "O42": [3.03, 2.51, 4.99], "O43": [5.43, 8.31, 10.54], "O44": [5.61, 3.64, 9.28], "O45": [5.47, 7.32, 1.92], "O46": [4.66, 4.67, 6.63], "O47": [6.93, -0.07, 1.73], "O49": [5.71, 2.26, 3.78], "O50": [9.18, 2.91, 1.35], "O51": [6.29, 1.16, 8.06], "O52": [6.89, 2.1, -0.14], "O53": [7.42, 5.05, 0.29], "O54": [8.54, 8.07, 6.48], "O55": [7.68, 4.15, 3.35], "O57": [8.93, 3.87, 9.82], "O58": [5.06, 5.32, 3.68], "O59": [5.79, 6.86, 5.78], "O61": [9.73, 10.51, 1.48], "O62": [3.48, 7.18, 8.79], "O63": [1.5, 9.89, 3.65], "O65": [2.89, 2.07, 10.44], "O66": [9.18, 2.58, 5.4], "O67": [2.19, 8.97, 9.99], "O68": [6.84, 11.19, 5.53], "O69": [7.89, 7.17, 3.87], "O70": [11.35, 8.16, 0.9], "O71": [2.61, 4.39, 2.15], "O72": [0.78, 3.7, 9.57], "O73": [1.43, 1.01, 7.12], "O75": [3.71, 7.46, 4.45], "O76": [-0.02, 9.49, 8.0], "O78": [0.54, 4.88, 0.56], "O79": [8.61, 1.08, 3.23], "O80": [5.52, 9.37, 7.59], "O81": [10.58, 0.0, 5.31], "O82": [10.43, 7.15, 8.38], "O84": [3.69, 11.05, 8.39], "O85": [8.57, 0.96, 10.09], "O86": [9.22, 6.25, 10.61], "O88": [9.8, 9.6, 9.86], "O89": [9.68, 5.42, 2.1], "O90": [8.77, 10.44, 7.72], "Zr91": [1.82, 2.66, 3.2], "Zr92": [5.8, 7.63, 3.87], "Zr93": [5.63, 9.42, 1.2], "Zr94": [1.77, 8.19, 4.83], "Zr95": [8.43, 1.04, 0.99], "Zr96": [4.14, 9.23, 9.29], "Zr97": [6.73, 7.76, 7.34], "Zr98": [9.6, 2.88, 3.38], "Zr99": [2.27, 3.78, 0.14], "Zr101": [0.52, 6.38, 1.94], "Zr102": [4.61, 1.54, 9.41], "Zr103": [10.47, 5.31, 9.25], "Zr104": [4.06, 5.83, 1.78], "Zr106": [0.68, 5.2, 5.62], "Zr107": [10.45, 10.46, 3.39], "Zr109": [1.26, 7.93, 8.25], "Zr110": [7.25, 7.1, 10.51], "B111": [2.88, 6.29, 9.65]}}, {"charge": "+2", "unpaired_electrons": 1, "carriers": "some trapped elsewhere in the film", "lowest_of_the_charges_tried_at_fermi_levels": "above 4.13 eV and below 4.82 eV", "formation_energy_in_r2scan_ev": -4.53, "correction_included_in_hse06_ev": 0.61, "bonds_of_the_added_B": "O at 1.38, O at 1.39, O at 1.39 Å", "atoms_with_most_spin": [{"atom": "Zr104", "spin": 0.43, "from_the_added_atom_angstrom": 3.4, "bonds": "O at 2.11, O at 2.15, O at 2.19, O at 2.25, O at 2.26, O at 2.31 Å"}, {"atom": "Zr99", "spin": 0.29, "from_the_added_atom_angstrom": 3.1, "bonds": "O at 2.06, O at 2.07, O at 2.10, O at 2.11, O at 2.34, O at 2.35 Å"}], "other_minima": [{"uncorrected_energy_over_this_in_hse06_ev": 2.16, "unpaired_electrons": 1, "carriers": "on or beside the defect"}], "unpaired_electrons_tried_in_either_method": [1], "starts": {"HSE06": 3, "r²SCAN": 21}, "largest_force_ev_per_angstrom": 0.024, "relaxed_positions_of_atoms_that_moved_over_0.15_angstrom": {"Al2": [2.69, 10.53, 2.49], "Al4": [4.24, 5.83, 5.26], "Al5": [9.44, 8.74, 8.3], "Al6": [9.07, 4.59, 0.52], "Al8": [0.62, 10.47, 6.8], "Al9": [2.44, 8.87, 0.59], "Al13": [8.53, 5.59, 3.55], "Al14": [3.12, 1.01, 6.86], "Al15": [6.13, 3.83, -0.01], "Al18": [1.41, 1.1, 11.0], "Al20": [5.88, 3.86, 3.1], "O22": [3.83, 5.45, -0.48], "O24": [0.08, 1.39, 3.43], "O25": [2.66, 5.04, 5.28], "O27": [1.51, 6.2, 9.41], "O28": [1.72, 10.51, 0.98], "O30": [8.58, 9.74, 3.89], "O31": [2.24, 7.25, 1.33], "O32": [3.65, 2.46, 7.7], "O33": [5.16, 4.06, 1.42], "O35": [0.33, 3.78, 4.11], "O36": [10.26, 4.4, 7.38], "O37": [9.45, 5.16, 5.01], "O38": [1.45, 2.2, 1.22], "O39": [5.9, 9.48, 3.55], "O40": [1.97, 9.35, 6.53], "O42": [2.94, 2.39, 5.12], "O43": [5.34, 8.18, 10.39], "O44": [5.57, 3.66, 9.24], "O45": [5.45, 7.3, 1.84], "O46": [4.64, 4.65, 6.6], "O49": [5.6, 2.34, 3.8], "O50": [9.12, 2.95, 1.35], "O52": [6.79, 2.14, -0.16], "O53": [7.33, 5.06, 0.26], "O54": [8.51, 8.15, 6.43], "O55": [7.6, 4.14, 3.36], "O56": [0.88, 6.48, 3.87], "O57": [8.9, 3.95, 9.85], "O58": [5.02, 5.34, 3.67], "O59": [5.73, 6.86, 5.76], "O62": [3.43, 7.2, 8.64], "O63": [1.57, 9.82, 3.65], "O64": [1.13, 6.92, 6.48], "O65": [2.92, 2.0, 10.5], "O66": [9.15, 2.58, 5.43], "O67": [2.26, 9.02, 9.91], "O68": [6.92, 11.13, 5.53], "O69": [7.85, 7.15, 3.87], "O70": [10.65, 8.29, 1.6], "O71": [2.56, 4.28, 2.35], "O72": [0.77, 3.72, 9.68], "O73": [1.38, 0.99, 7.14], "O75": [3.65, 7.42, 4.4], "O76": [-0.02, 9.51, 8.07], "O78": [0.59, 5.04, 0.6], "O79": [8.41, 1.17, 3.23], "O80": [5.56, 9.39, 7.51], "O82": [10.4, 7.16, 8.43], "O84": [3.69, 11.07, 8.32], "O90": [8.8, 10.47, 7.81], "Zr91": [1.74, 2.59, 3.24], "Zr92": [5.74, 7.59, 3.79], "Zr94": [1.72, 8.13, 4.85], "Zr95": [8.3, 1.12, 1.0], "Zr96": [4.17, 9.23, 9.15], "Zr97": [6.74, 7.77, 7.25], "Zr98": [9.51, 2.83, 3.39], "Zr99": [2.31, 3.85, 0.31], "Zr100": [0.32, 2.61, 8.17], "Zr101": [0.27, 6.56, 1.99], "Zr102": [4.57, 1.53, 9.38], "Zr103": [10.48, 5.33, 9.33], "Zr104": [3.86, 5.85, 1.79], "Zr106": [0.64, 5.15, 5.64], "Zr109": [1.24, 7.92, 8.22], "B111": [2.88, 6.3, 9.55]}}, {"charge": "+1", "unpaired_electrons": 0, "carriers": "on or beside the defect", "lowest_of_the_charges_tried_at_fermi_levels": "above 4.82 eV", "formation_energy_in_r2scan_ev": -1.03, "correction_included_in_hse06_ev": 0.2, "bonds_of_the_added_B": "O at 1.33, O at 1.37, Zr at 2.51 Å", "other_minima": [{"uncorrected_energy_over_this_in_hse06_ev": -0.48, "unpaired_electrons": 0, "carriers": "some trapped elsewhere in the film"}, {"uncorrected_energy_over_this_in_hse06_ev": -0.41, "unpaired_electrons": 2, "carriers": "some trapped elsewhere in the film"}], "unpaired_electrons_tried_in_either_method": [0, 2], "starts": {"HSE06": 3, "r²SCAN": 32}, "largest_force_ev_per_angstrom": 0.008, "relaxed_positions_of_atoms_that_moved_over_0.15_angstrom": {"Al4": [4.23, 5.85, 5.31], "Al5": [9.77, 8.66, 8.45], "Al9": [2.59, 8.73, 0.62], "Al13": [8.56, 5.59, 3.59], "Al14": [2.9, 0.74, 6.72], "Al15": [6.03, 3.99, -0.02], "Al18": [1.39, 1.0, 10.97], "Al20": [5.94, 3.83, 3.25], "O22": [4.87, 5.57, -0.35], "O24": [0.09, 1.39, 3.51], "O25": [2.69, 4.95, 5.17], "O26": [0.18, 1.15, 9.75], "O27": [2.49, 5.94, 9.33], "O28": [1.84, 10.4, 0.84], "O31": [2.28, 7.14, 1.32], "O32": [3.5, 2.32, 7.58], "O33": [5.28, 3.94, 1.59], "O35": [0.35, 3.83, 4.02], "O37": [9.49, 5.22, 5.05], "O38": [1.41, 2.01, 1.29], "O39": [5.93, 9.5, 3.7], "O40": [1.98, 10.14, 6.03], "O41": [4.8, 10.79, 10.48], "O42": [2.84, 2.28, 5.1], "O43": [5.42, 8.28, 10.25], "O44": [5.52, 3.64, 9.2], "O45": [5.38, 7.28, 1.86], "O46": [4.52, 4.67, 6.67], "O49": [5.6, 2.37, 4.02], "O50": [9.17, 2.96, 1.4], "O51": [6.24, 1.22, 7.99], "O52": [6.82, 2.29, -0.11], "O53": [7.33, 5.12, 0.36], "O54": [8.55, 8.1, 6.3], "O55": [7.66, 4.1, 3.49], "O58": [5.03, 5.33, 3.71], "O59": [5.81, 6.83, 5.77], "O62": [3.37, 8.13, 7.58], "O63": [1.57, 9.72, 3.42], "O65": [2.79, 2.02, 10.44], "O66": [9.27, 2.59, 5.49], "O67": [2.49, 8.72, 9.97], "O68": [7.03, 11.17, 5.52], "O69": [7.85, 7.14, 3.81], "O70": [10.59, 8.3, 1.62], "O71": [2.57, 4.21, 2.26], "O72": [0.68, 3.85, 9.61], "O74": [8.13, 7.96, 8.85], "O75": [3.67, 7.47, 4.52], "O79": [8.39, 1.18, 3.22], "O80": [5.82, 9.51, 7.51], "O82": [10.71, 7.05, 8.74], "O83": [3.9, 9.41, 1.67], "O84": [3.49, 11.03, 8.32], "O89": [9.62, 5.4, 2.22], "Zr91": [1.75, 2.55, 3.29], "Zr92": [5.73, 7.62, 3.81], "Zr93": [5.83, 9.38, 0.91], "Zr94": [1.84, 8.34, 4.97], "Zr96": [4.23, 9.27, 8.94], "Zr98": [9.56, 2.8, 3.42], "Zr99": [1.99, 3.7, 0.33], "Zr101": [0.32, 6.62, 2.01], "Zr102": [4.41, 1.54, 9.28], "Zr104": [4.06, 5.66, 1.73], "Zr109": [1.64, 7.59, 8.4], "B111": [3.2, 5.49, 10.37]}}]}